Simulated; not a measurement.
{"formula": "Sr3MgSb2O9", "space_group": "P-3m1", "property": "Seebeck coefficient against doping and temperature", "of": {"carriers": "holes"}, "method": {"name": "Boltzmann equation at a constant relaxation time, on HSE06's bands with spin–orbit coupling, as our own script fitted them to its levels and r²SCAN's", "program": "The DFT code and BoltzTraP2 26.3.1", "known_error": "In our only tests with gaps over 1 eV in r²SCAN, on three oxides and TiCoSb, whose gaps reach 2.2 eV, it fell short of all 14 measured coefficients, typically by a third."}, "notes": ["BoltzTraP2 interpolated the bands from 181 k-points that symmetry leaves distinct, and misses further points near the edges by about 1 meV.", "Each mass is that of one parabolic band with as many holes and the same conductivity or Seebeck coefficient.", "The values without an axis are for grains of all orientations side by side.", "While one sign of carrier conducts, the coefficient depends on how the relaxation time changes with energy, and not on its length. The second set of values has scattering in proportion to the density of states, which in doped crystals missed measurements by more, nearly always falling short, and sometimes had the wrong sign.", "Doping only moves the Fermi level in the static crystal's bands, which is crude at 10²¹ per cm³. Phonon drag and polarons are left out, and whether the crystal can be so doped or so heated isn't calculated.", "The remaining notes are on the crystal's structure and ground state.", "The gap in r²SCAN is typically 20 to 30% too narrow, by our tests."], "caution": "Some of these results are doubtful; see the notes after them.", "values": {"net_doping_per_cm3": [1e+18, 1e+19, 1e+20, 1e+21], "seebeck_coefficient_microvolt_per_K": {"300 K": [695, 498, 308, 141], "600 K": [788, 590, 392, 199], "900 K": [828, 630, 431, 235]}, "seebeck_coefficient_with_scattering_by_density_of_states_microvolt_per_K": {"300 K": [553, 358, 186, 93], "600 K": [712, 514, 322, 157], "900 K": [778, 580, 383, 197]}, "seebeck_coefficient_by_axis_microvolt_per_K": {"a": {"300 K": [692, 495, 306, 143], "600 K": [792, 594, 396, 204], "900 K": [834, 635, 437, 241]}, "c": {"300 K": [704, 506, 312, 135], "600 K": [779, 580, 382, 186], "900 K": [812, 614, 415, 217]}}, "conductivity_over_relaxation_time_1e18_per_ohm_m_s": {"300 K": [0.016, 0.16, 1.5, 15], "600 K": [0.014, 0.14, 1.4, 14], "900 K": [0.013, 0.13, 1.3, 12]}, "conductivity_over_relaxation_time_by_axis_1e18_per_ohm_m_s": {"a": {"300 K": [0.016, 0.16, 1.6, 16], "600 K": [0.015, 0.15, 1.5, 15], "900 K": [0.014, 0.14, 1.4, 14]}, "c": {"300 K": [0.014, 0.14, 1.4, 14], "600 K": [0.012, 0.12, 1.2, 12], "900 K": [0.01, 0.1, 1.0, 9.9]}}, "fermi_level_below_the_valence_band_top_eV": {"300 K": [-0.12, -0.06, 0.0, 0.08], "600 K": [-0.33, -0.21, -0.09, 0.05], "900 K": [-0.55, -0.37, -0.19, 0.0]}, "conductivity_mass_in_electron_masses": {"300 K": [1.8, 1.8, 1.8, 1.9], "600 K": [2.0, 2.0, 2.0, 2.0], "900 K": [2.2, 2.2, 2.2, 2.3]}, "seebeck_mass_in_electron_masses": {"300 K": [4.8, 4.8, 5.0, 5.6], "600 K": [4.9, 4.9, 4.9, 4.8], "900 K": [4.4, 4.4, 4.4, 4.3]}, "highest_power_factor_over_relaxation_time_1e10_W_per_m_K2_s": {"300 K": 30, "600 K": 55, "900 K": 68}, "doping_at_that_power_factor_per_cm3": {"300 K": 1e+21, "600 K": 1e+21, "900 K": 1e+21}, "seebeck_coefficient_at_that_power_factor_microvolt_per_K": {"300 K": 141, "600 K": 199, "900 K": 235}, "gap_of_these_bands_eV": 2.99}, "structure": {"cell": {"a": 5.638, "c": 6.935}, "sites": [["Sr", "1a", 0, 0, 0], ["Sr", "2d", "1/3", "2/3", 0.3481], ["Mg", "1b", 0, 0, 0.5], ["Sb", "2d", "1/3", "2/3", 0.8264], ["O", "3e", 0.5, 0, 0], ["O", "6i", 0.1687, 0.8313, 0.674]], "relaxed_in": "r²SCAN", "starting_structure": "a calculated one from the Alexandria database"}, "ground_state": {"method": "r²SCAN", "program": "dft", "energy_above_hull_meV_per_atom": 0, "magnetic_order": "none"}, "notes_on_the_results": {"notes": ["The bands are r²SCAN's, corrected by a fit to HSE06's own levels at 37 k-points. Near the edges the fit misses a point that is left out of it by about 2 meV, on average.", "The bands have a gap of 2.99 eV, against a gap of 2.04 eV in r²SCAN with spin–orbit coupling.", "Within 0.3 eV of their top, the valence bands have maxima at A (one valley), at A (one valley, 0.04 eV lower) and at A (one valley, 0.05 eV lower). Valleys with a barrier of under 15 meV between them count as one.", "The highest power factor is sought among the dopings of 10¹⁷ to 10²¹ per cm³ that give the coefficient the carriers' own sign, and leave the Fermi level within 0.5 eV of the gap. At 300, 600 and 900 K it is still rising at one of those limits."]}, "run_times": {"this_property": ["r²SCAN+SOC single point with band energies, 6 runs (15 atoms, 4×4×4 k-mesh): from 10 s (bands at 6 k-points) to 28 s (bands at 79 k-points) on 16 vCPUs (AMD EPYC), summing to 1.7 min.", "Gaussian-process model of a hybrid's correction to the bands, 3 runs: 2 s each on 4 vCPUs (AMD EPYC), summing to 6 s.", "HSE06+SOC single point with band energies, 2 runs (15 atoms, 18 k-points, light settings): 81 s (bands at 13 k-points) and 2.0 min (bands at 18 k-points) on 16 vCPUs (AMD EPYC).", "BoltzTraP2, band interpolation and Boltzmann transport (15 atoms, 10 bands, 181 irreducible k-points): 5 s on 4 vCPUs (AMD EPYC).", "BoltzTraP2, band interpolation and search for valleys (15 atoms, 10 bands, 181 irreducible k-points): 4 s on 4 vCPUs (AMD EPYC).", "Together these used 82 vCPU-minutes."]}}